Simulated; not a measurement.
{"formula": "Ba3Sc2HfO9", "space_group": "P-3m1", "property": "surface energy and work function", "of": {"face": "(1 0 -1 0)", "terminations": ["half a plane of O, with BaScO at 0.86 Å, 2 O at 1.71 Å and BaHfO at 2.56 Å beneath it as cut", "half a plane of O, with BaScO at 0.86 Å, 2 O at 1.71 Å and BaHfO at 2.56 Å beneath it as cut"]}, "method": {"name": "r²SCAN on a slab", "program": "dft", "known_error": "In our r²SCAN tests on four faces of Fe and Ni, work functions were 0.25 to 1.0 eV too low, and Fe's mean surface energy matched measurement; other magnets' are untested."}, "notes": ["The slab was started in the crystal's magnetic order, and no other was tried at the face.", "The surface stress is rough: in our test on one face of a metal, it went from 0.8 to 1.9 N/m with the mesh and the thickness.", "The moments are sizes, for each element's outermost atoms, however deep those lie. Each is within a sphere whose radius is about 0.4 of its atom's shortest bond, so a change in that bond at the face changes the value by that alone.", "The cut leaves half of one plane on each side, and a face that ends in a whole plane can have very different values.", "The cut breaks 23.3 Ba–O (2.94 to 2.98 Å) and 9.3 Sc–O (2.09 to 2.11 Å) bonds per nm², for the two new faces together.", "The slab's two sides end in the same planes, but their atoms may lie differently, so its energy and stress are their means, and any pair of numbers has one for each.", "The slab is bare and stoichiometric. A learned potential (PET-OMat) chose its cut and starting positions, from which r²SCAN relaxed it, with its middle held. A reconstruction may have been missed, and no other thickness was tried.", "The values leave out spin–orbit coupling.", "The remaining notes are on the crystal's structure and ground state.", "r²SCAN can give a metal moments that are too large, or that the real one lacks, and can choose the wrong order."], "caution": "Some of these results are doubtful; see the notes after them.", "structure": {"cell": {"a": 5.908, "c": 7.255}, "sites": [["Ba", "1a", 0, 0, 0], ["Ba", "2d", "1/3", "2/3", 0.33], ["Sc", "2d", "1/3", "2/3", 0.8291], ["Hf", "1b", 0, 0, 0.5], ["O", "3e", 0.5, 0, 0], ["O", "6i", 0.1654, 0.8346, 0.6656]], "relaxed_in": "r²SCAN", "starting_structure": "a calculated one from the Alexandria database", "slab": {"atoms": 60, "thickness_A": 10.2, "surface_cell": {"a": 7.25, "b": 11.82, "gamma": 90.0}}}, "values": {"mean_surface_energy_J_per_m2": 1.01, "work_function_eV": [5.2, 4.23], "mean_tensile_surface_stress_averaged_over_directions_N_per_m": 0.0, "outer_atoms_move_out_from_slab_middle_A": [{"O": 0.34}, {"O": 0.64}], "moment_within_spheres_of_topmost_atoms_μB": [{"O": 0.77}, {"O": 0.32}], "their_moment_within_spheres_in_the_crystal_μB": [{"O": 0.35}, {"O": 0.35}]}, "ground_state": {"method": "r²SCAN", "program": "dft", "energy_above_hull_meV_per_atom": 65, "magnetic_order": "ferromagnetic"}, "notes_on_the_results": {"notes": ["Relaxing forms new O–O bonds of 1.34 Å.", "It moves O atoms by up to 1.5 Å, so the values are of a face that has rearranged, and may no longer end as it was cut.", "Another cut of this face gives 0.95 J/m², as the mean of its two sides.", "The remaining notes are on the crystal's structure and ground state.", "The ground state's Fermi level lies about 0.4 eV below a gap of about 4.3 eV, with 2 holes between them for every 15 atoms. The crystal's carriers and moments are those of holes in its anions' p bands. A functional without exact exchange spreads such holes too far, and so can a hybrid on the same symmetric structure. A real crystal would probably trap them, on single anions or in bonds between two, and not be a magnetic metal."]}, "run_times": {"this_property": ["The learned potential PET-OMat, first guess at the structure, which DFT may not use (15 atoms): 7 s on 4 vCPUs (Intel Xeon).", "The learned potential PET-OMat, screening and relaxations of candidate slabs, 3 runs (at most 96 atoms): from 98 s (1 face) to 5.5 min (13 faces) on 16 vCPUs (AMD EPYC), summing to 8.9 min.", "r²SCAN relaxation in a fixed cell, 5 runs (spin-polarised, cell with vacuum): from 60 s (30 atoms, 49 k-points, 7 steps) to 6.9 min (60 atoms, 20 k-points, 8 steps) on 16 vCPUs, summing to 18 min.", "r²SCAN single point, 10 runs (spin-polarised): from 31 s (30 atoms, 100 k-points, cell with vacuum) to 8.4 min (60 atoms, 40 k-points, cell with vacuum) on 16 vCPUs, summing to 35 min.", "r²SCAN single point with band energies, 2 runs (spin-polarised, cell with vacuum): 4.0 min (30 atoms, 80 k-points, bands at 22 k-points) and 7.1 min (60 atoms, 48 k-points, bands at 17 k-points) on 16 vCPUs (Intel Xeon).", "Together these used 19 vCPU-hours.", "These runs were for 5 cuts of its faces together."]}}